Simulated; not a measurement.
{"formula": "CsMgMoCl6", "space_group": "P312", "property": "relaxed structure and formation energy", "method": {"name": "r²SCAN+U+rVV10 (U = 2.7 eV on Mo)", "program": "dft", "known_error": "On oxides and halides with a U in our tests, it missed measured formation enthalpies by 0.03 eV per atom and volumes by 2% on average. Its competing phases and elements may have used any of our builds. Put on one zero, their energies agreed within 0.13 meV per atom in nine of ten, but about one magnetic run in fifty ended in another state."}, "notes": ["A learned potential took the relaxation's first steps, and DFT finished it. No distortion of lower symmetry was looked for, except any that an order of spins or orbitals brings, so the crystal may be unstable against one.", "The hull is built from a list of measured and predicted phases of these elements, in the same method. Most of those were relaxed by a learned potential and then loosely by DFT, which in a few left the potential's cell as it was.", "The energies of the metals with a U, and of O₂, F₂ and Cl₂, each have a shift that is fitted to measured formation enthalpies.", "The formation energy is relative to bcc Cs, hcp Mg, Mo's fitted energy and Cl₂'s fitted energy.", "Our list of phases has no other structure of this formula, so none was compared.", "r²SCAN+U+rVV10 can choose the wrong magnetic order, or give one to a crystal that really has none."], "caution": "Some of these results are doubtful; see the notes after them.", "values": {"formation_energy_eV_per_atom": -1.828, "energy_above_hull_meV_per_atom": 29, "band_gap_eV": 3.89, "gap_is_direct": false, "least_direct_gap_eV": 3.94, "density_g_per_cm3": 2.78, "volume_Å3_per_atom": 30.91, "magnetic_order": "ferromagnetic", "kind_of_order_is_decided_in_this_method": false, "net_moment_μB_per_formula_unit": 3.0, "dimensions_of_bonding": 3, "is_polar": false, "nearest_neighbours_Å": {"Mo–Cl": 2.47, "Mg–Cl": 2.5, "Cs–Cl": 3.42}, "neighbours": {"Cs": "6 Cl at 3.42 Å", "Mg": "6 Cl at 2.50 Å [MgCl₆ octahedron, angles 84 to 95°]", "Mo": "6 Cl at 2.47 Å [MoCl₆ octahedron, angles 84 to 95°]", "Cl": "1 Mo at 2.47 Å, 1 Mg at 2.50 Å and 1 Cs at 3.42 Å"}, "shortest_distances_of_other_pairs_Å": {"Mg–Mo": 3.69}, "lowest_mixture_of_other_formulas": [{"formula": "Cs3Mo2Cl9", "space_group": "P6_3/mmc", "share_of_atoms": 0.518, "formation_energy_eV_per_atom": -1.822, "structure_is_from": "the Materials Project"}, {"formula": "MgCl2", "space_group": "R-3m", "share_of_atoms": 0.333, "formation_energy_eV_per_atom": -2.155, "structure_is_from": "the Materials Project"}, {"formula": "MoCl3", "space_group": "C2/m", "share_of_atoms": 0.148, "formation_energy_eV_per_atom": -1.308, "structure_is_from": "the Materials Project"}], "energy_above_that_mixture_meV_per_atom": 29}, "structure": {"cell": {"a": 6.4, "c": 7.844}, "sites": [["Cs", "1a", 0, 0, 0], ["Mg", "1d", "1/3", "2/3", 0.5], ["Mo", "1f", "2/3", "1/3", 0.5], ["Cl", "6l", 0.364, 0.0028, 0.68]], "relaxed_in": "r²SCAN+U+rVV10 (U = 2.7 eV on Mo)", "before_relaxation": {"source": "a calculated one from the Alexandria database", "space_group": "P312", "cell": {"a": 6.519, "c": 7.906}, "sites": [["Cs", "1a", 0, 0, 0], ["Mg", "1d", "1/3", "2/3", 0.5], ["Mo", "1f", "2/3", "1/3", 0.5], ["Cl", "6l", 0.3733, 0.0071, 0.6785]]}}, "notes_on_the_results": {"notes": ["Another state ties with parallel spins, which are shown by convention.", "The lowest orders that were compared lie within 1 meV per magnetic atom of each other, so in this method the crystal would order only below about 10 K, if at all, unless other pairs of spins couple more strongly.", "Through its 6 Cl, Mg shares edges with 3 Mo. Through its 6 Cl, Mo shares edges with 3 Mg. That count leaves out Cs.", "The magnetic order is undecided, since the lowest states are too close to rank with confidence.", "The gap depends on the order: in r²SCAN+U+rVV10 and on the same k-points, another state, with opposed spins and no net moment, has a gap that is 0.10 eV wider.", "Occupations of the d shells' natural orbitals, out of 1 for each spin, with U = 2.7 eV on Mo: Mo, majority 0.99 × 3, 0.35 × 2 and minority 0.28 × 2, 0.09 × 3.", "The band gap is indirect, from M to a point near k = (0.67, −0.33, 0.25). Both edges of the gap belong to the majority spin. The least direct gap within one spin lies at a point near k = (0.5, −0.25, 0.25). Here k is in the reciprocal axes of the conventional cell.", "The gap in r²SCAN+U+rVV10 may be too narrow, but a U on Mo or W can also open a gap in a crystal that is really a metal."]}, "run_times": {"relaxation_and_ground_state": ["The learned potential PET-MAD, first guess at the structure, which DFT may not use (9 atoms): 9 s on 4 vCPUs (Intel Xeon).", "r²SCAN+U+rVV10 single point, 4 runs (spin-polarised): from 19 s (9 atoms, 48 k-points, light settings) to 41 s (9 atoms, 48 k-points) on 4 vCPUs (Intel Xeon), summing to 1.8 min.", "r²SCAN+U+rVV10 single point, 4 runs (spin-polarised): from 8 s (9 atoms, 180 k-points) to 42 s (18 atoms, 90 k-points) on 16 vCPUs (Intel Xeon), summing to 76 s.", "r²SCAN+U+rVV10 relaxation (9 atoms, 48 k-points, spin-polarised, 5 steps): 14 s on 16 vCPUs (Intel Xeon).", "r²SCAN+U+rVV10 single point (9 atoms, 48 k-points, light settings): 21 s on 4 vCPUs (Intel Xeon).", "r²SCAN+U+rVV10 single point with band energies, 3 runs (9 atoms, 180 k-points, spin-polarised): from 11 s (bands at 23 k-points) to 24 s (bands at 35 k-points) on 16 vCPUs (Intel Xeon), summing to 47 s.", "Together these used 46 vCPU-minutes."]}}